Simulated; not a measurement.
{"formula": "Hg2TcF5", "space_group": "C2/m", "property": "band gap", "method": {"name": "HSE06, without phonons or spin–orbit coupling", "program": "dft", "known_error": "In our tests HSE06 left no gap in two magnets that are measured to have one of about 1 eV or more."}, "notes": ["The calculation keeps the crystal's symmetry, so it could miss a gap that needs orbitals or charges to order, or atoms to pair.", "Spin–orbit coupling, which is left out, can open a gap in a partly filled 4d or 5d shell.", "The remaining notes are on the crystal's structure and ground state.", "Without a U, r²SCAN+rVV10 can turn an insulating oxide or halide with moments into a metal.", "r²SCAN+rVV10 can give a metal moments that are too large, or that the real one lacks, and can choose the wrong order."], "caution": "The crystal's structure or ground state is in some doubt; see the notes after the results.", "values": {"band_gap_eV": 0.0}, "structure": {"cell": {"a": 4.169, "b": 12.033, "c": 5.848, "beta": 108.57}, "sites": [["Hg", "4g", 0, 0.3195, 0], ["Tc", "2c", 0, 0, 0.5], ["F", "2d", 0, 0.5, 0.5], ["F", "4h", 0, 0.1589, 0.5], ["F", "4i", 0.1848, 0, 0.8506]], "relaxed_in": "r²SCAN+rVV10", "starting_structure": "a calculated one from the Alexandria database"}, "ground_state": {"method": "r²SCAN+rVV10", "program": "dft", "energy_above_hull_meV_per_atom": 60, "band_gap_eV": 0.0, "band_gap_with_spin_orbit_eV": 0.0, "magnetic_order": "ferromagnetic", "kind_of_order_is_decided_in_this_method": false}, "notes_on_the_results": {"notes": ["Neither spin has a gap at the Fermi level in HSE06.", "The remaining notes are on the crystal's structure and ground state.", "The crystal's relaxation began in space group Cm with 8 atoms in the primitive cell, and ended within 0.03 Å of the higher symmetry of space group C2/m.", "The crystal's strongest bonds, judged by their lengths, formed chains before its relaxation, and now form a three-dimensional network.", "The magnetic order is undecided, since the lowest states are too close to rank with confidence."]}, "run_times": {"this_property": ["HSE06 single point with band energies (8 atoms, 135 k-points, bands at 11 k-points, spin-polarised): 81 s on 16 vCPUs (Intel Xeon).", "PBEsol+U single point, 2 runs (8 atoms, 20 k-points, spin-polarised): 9 to 11 s each on 4 vCPUs (Intel Xeon).", "PBEsol+U search for the lowest filling of the orbitals (8 atoms, 20 k-points, spin-polarised, light settings): 11 s on 4 vCPUs (Intel Xeon).", "HSE06 single point (8 atoms, 135 k-points, spin-polarised): 22 s on 16 vCPUs (AMD EPYC).", "Together these used 30 vCPU-minutes."]}}